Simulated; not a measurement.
{"formula": "CsCrF4", "space_group": "P-62m", "property": "lattice thermal conductivity", "of": {"temperature_K": 300}, "method": {"name": "harmonic phonons by finite displacements in r²SCAN+U", "program": "Our DFT code for the forces and phonopy 4.13 for the interpolation, with our own scripts for the force constants and sums", "known_error": "In our tests of r²SCAN, 11 of 136 crystals with a measured structure had an imaginary mode, and in 7 crystals whose lowest mode was at 20i to 73i cm⁻¹, VASP's lay within 9 cm⁻¹ of it."}, "notes": ["Its magnetic state has less symmetry than its space group, as has any distortion that comes with it, which can split modes, and where it makes two kinds of one named point, the softer is listed.", "The remaining notes are on the crystal's structure and ground state.", "In our tests on five chlorides and bromides, the gap in r²SCAN with a U was up to 1.5 eV too narrow. We have tested no fluoride, whose gap may be several eV too narrow.", "r²SCAN+U can choose the wrong magnetic order, or give one to a crystal that really has none."], "caution": "Some of these results are doubtful; see the notes after them.", "values": {"conductivity_W_per_m_K": null}, "structure": {"cell": {"a": 9.609, "c": 3.881}, "sites": [["Cs", "3f", 0.4272, 0, 0], ["Cr", "3g", 0.7746, 0, 0.5], ["F", "3f", 0.7785, 0, 0], ["F", "3g", 0.1676, 0, 0.5], ["F", "6k", 0.1613, 0.7219, 0.5]], "relaxed_in": "r²SCAN+U (U = 1 eV on Cr)", "starting_structure": "a measured one from the Crystallography Open Database"}, "ground_state": {"method": "r²SCAN+U", "program": "our DFT code", "energy_above_hull_meV_per_atom": 0, "magnetic_order": "antiferromagnetic"}, "notes_on_the_results": {"notes": ["No conductivity was calculated, since the Boltzmann equation needs every phonon to be real.", "There are imaginary modes at 2 of the 6 wavevectors that were calculated. The lowest calculated mode is 22i cm⁻¹ at L. It has 83% of its kinetic energy on F and 17% on Cs. F moves furthest. So the crystal would probably distort at 0 K, unless zero-point motion prevents it. Heat can make such a structure stable, which harmonic phonons can't show.", "The remaining notes are on the crystal's structure and ground state.", "In its magnetic order, a distortion shifts atoms by up to 0.01 Å, which is averaged out in the structure that is given."]}, "run_times": {"this_property": ["Our DFT code, r²SCAN+U single point, 153 runs (spin-polarised): from 30 s (36 atoms, 48 k-points) to 86 s (72 atoms, 24 k-points) on 16 vCPUs (AMD EPYC), summing to 2.5 h.", "Our DFT code, PBEsol+U single point (36 atoms, 16 k-points, spin-polarised): 29 s on 4 vCPUs (AMD EPYC).", "Our DFT code, PBEsol+U single point (36 atoms, 72 k-points, spin-polarised): 28 s on 16 vCPUs (AMD EPYC).", "Our DFT code, PBEsol+U relaxation (36 atoms, 16 k-points, spin-polarised, 5 steps): 22 s on 16 vCPUs (AMD EPYC).", "Our DFT code, PBEsol+U single point with band energies, 2 runs (36 atoms, 72 k-points, spin-polarised): 51 s (bands at 36 k-points) and 53 s (bands at 29 k-points) on 16 vCPUs (AMD EPYC).", "Our DFT code, PBEsol+U DFPT permittivity and Born charges with their ground state (36 atoms, 36 k-points, further k-points of its own for the field's response, spin-polarised): 98 s on 16 vCPUs (AMD EPYC).", "phonopy, phonon spectrum and thermal properties from given force constants (18 atoms): 4 s on 4 vCPUs (AMD EPYC).", "phonopy, phonon density of states from given force constants (18 atoms): 2 s on 4 vCPUs (AMD EPYC).", "Together these used 41 vCPU-hours."]}}